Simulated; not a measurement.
{"formula": "C10H18O4Sn2", "space_group": "P-1", "property": "Mössbauer parameters", "of": {"nucleus": "119Sn"}, "method": {"name": "r²SCAN+rVV10", "program": "dft", "known_error": "In our tests its isomer shifts missed 27 measured ones by 0.12 mm/s on average, and its splittings were typically a quarter off, and too large for tin(II)."}, "notes": ["The parameters are for atoms at rest. Velocities are for the γ ray of 23.87 keV. The splitting has the sign of eQVzz, for the excited level's tabulated quadrupole moment Q of −132 mb (Stone, IAEA, INDC(NDS)-0833, 2021). A site's number counts its element's sites in the structure's order.", "The isomer shift is against CaSnO₃ or SnO₂, from the density at the nucleus by a straight line that is fitted to the measured shifts of 27 sites. How well it ranks similar crystals hasn't been tested.", "Spin–orbit coupling is left out, which can move the gradients at and beside Sn. In our tests it moved some heavy elements' by next to nothing, and Bi's in Bi₂Se₃ by over half.", "The remaining notes are on the crystal's structure and ground state.", "The gap in r²SCAN+rVV10 is typically 20 to 30% too narrow, by our tests."], "caution": "The crystal's structure or ground state is in some doubt; see the notes after the results.", "values": {"sites": {"Sn1": {"isomer_shift_mm_per_s": 1.4, "quadrupole_splitting_mm_per_s": -4.43, "Vzz_1e21_V_per_m2": 53.4, "asymmetry": 0.06, "Vzz_axis": "towards a neighbouring O"}, "Sn2": {"isomer_shift_mm_per_s": 1.37, "quadrupole_splitting_mm_per_s": -4.31, "Vzz_1e21_V_per_m2": 51.9, "asymmetry": 0.09, "Vzz_axis": "towards a neighbouring O"}}, "mean_isomer_shift_mm_per_s": 1.39}, "structure": {"cell": {"a": 6.52, "b": 10.048, "c": 10.996, "alpha": 105.17, "beta": 102.02, "gamma": 90.57}, "sites": [["Sn", "2i", 0.0693, 0.2432, 0.2646], ["Sn", "2i", 0.4358, 0.2569, 0.7883], ["H", "2i", 0.0771, -0.0286, 0.156], ["H", "2i", 0.0533, 0.3545, 0.7195], ["H", "2i", 0.1746, 0.0647, 0.0603], ["H", "2i", 0.1841, 0.4968, 0.4266], ["H", "2i", 0.2054, 0.8192, 0.2887], ["H", "2i", 0.2351, 0.4094, 0.6396], ["H", "2i", 0.2523, 0.7526, 0.6163], ["H", "2i", 0.244, 0.4939, 0.8046], ["H", "2i", 0.3273, 0.471, 0.3017], ["H", "2i", 0.339, 0.0476, 0.2058], ["H", "2i", 0.3344, 0.8536, 0.7787], ["H", "2i", 0.3275, 0.6703, 0.7421], ["H", "2i", 0.3881, 0.2756, 0.0309], ["H", "2i", 0.3784, 0.7642, 0.4121], ["H", "2i", 0.4024, 0.3922, 0.4307], ["H", "2i", 0.3632, 0.7866, 0.9887], ["H", "2i", 0.4052, 0.0999, 0.9466], ["H", "2i", 0.418, 0.9326, 0.393], ["C", "2i", 0.0106, 0.5858, 0.9649], ["C", "2i", 0.0737, 0.0779, 0.4753], ["C", "2i", 0.0899, 0.033, 0.593], ["C", "2i", 0.1504, 0.5262, 0.0571], ["C", "2i", 0.1787, 0.0592, 0.1582], ["C", "2i", 0.2138, 0.3953, 0.7313], ["C", "2i", 0.2707, 0.4234, 0.3678], ["C", "2i", 0.2507, 0.7577, 0.7165], ["C", "2i", 0.3673, 0.8251, 0.3424], ["C", "2i", 0.4703, 0.2056, 0.9666], ["O", "2i", 0.0262, 0.6898, 0.924], ["O", "2i", 0.1662, 0.1728, 0.4488], ["O", "2i", 0.196, 0.0721, 0.7065], ["O", "2i", 0.3323, 0.5529, 0.1261]], "relaxed_in": "r²SCAN+rVV10", "starting_structure": "a calculated one from the Materials Cloud three-dimensional crystals database, as copied in the data set Massive Atomic Diversity"}, "ground_state": {"method": "r²SCAN+rVV10", "program": "dft", "energy_above_hull_meV_per_atom": 236, "magnetic_order": "none"}, "notes_on_the_results": {"notes": ["By Löwdin's projections, Sn1's valence shell holds 1.06 s and 1.63 p electrons, of which the p orbital along the axis of Vzz holds 0.36 electrons, and the two across it 0.64 each on average; Sn2's valence shell holds 1.05 s and 1.63 p electrons, of which the p orbital along the axis of Vzz holds 0.36 electrons, and the two across it 0.63 each on average. These counts move charge from anions to cations, so they compare only between sites with like neighbours, and to about 0.03 electron. In our tests such counts followed large changes of a gradient, but not always those of about 10%. In a few test crystals an s electron was worth about +3.6 mm/s of shift, and a p electron −0.4.", "The remaining notes are on the crystal's structure and ground state.", "The crystal's relaxation moved far from the starting structure."]}, "run_times": {"this_property": ["r²SCAN+rVV10 single point with electric field gradients (68 atoms, 60 k-points): 24 s on 16 vCPUs (AMD EPYC).", "r²SCAN+rVV10 single point (68 atoms, 60 k-points): 36 s on 16 vCPUs (AMD EPYC).", "Together these used 16 vCPU-minutes."]}}